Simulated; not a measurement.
{"formula": "Mg2WO5", "space_group": "Cmcm", "property": "electric field gradients and quadrupole couplings", "method": {"name": "r²SCAN", "program": "dft", "known_error": "In our tests on 74 crystals, 83 quadrupole couplings of various elements lay typically 10% from the measured ones, and within 25% four times in five, though small ones can be far off."}, "notes": ["The gradients are for atoms at rest. Vzz is the tensor's principal value of largest size. A coupling is the size of eQVzz/h, for the isotope's tabulated quadrupole moment Q (Stone, IAEA, INDC(NDS)-0833, 2021). A site's number counts its element's sites in the structure's order.", "Spin–orbit coupling is left out, which can move the gradients at and beside W. In our tests it moved some heavy elements' by next to nothing, and Bi's in Bi₂Se₃ by over half.", "We haven't compared a gradient at W with measurement, so the known error doesn't cover it.", "The remaining notes are on the crystal's structure and ground state.", "The gap in r²SCAN is typically 20 to 30% too narrow, by our tests."], "caution": "Some of these results are doubtful; see the notes after them.", "values": {"sites": {"Mg": {"Vzz_1e21_V_per_m2": 1.52, "asymmetry": 0.53, "Vzz_axis": "at 85° to its shortest bond (to O)", "isotope": "25Mg", "quadrupole_coupling_size_MHz": 7.31, "highest_NQR_line_MHz": 2.09}, "W": {"Vzz_1e21_V_per_m2": 29.3, "asymmetry": 0.66}, "O1": {"Vzz_1e21_V_per_m2": 6.22, "asymmetry": 0.05, "isotope": "17O", "quadrupole_coupling_size_MHz": 3.85, "highest_NQR_line_MHz": 1.15}, "O2": {"Vzz_1e21_V_per_m2": 4.18, "asymmetry": 0.88, "isotope": "17O", "quadrupole_coupling_size_MHz": 2.59, "highest_NQR_line_MHz": 0.697}, "O3": {"Vzz_1e21_V_per_m2": 1.29, "asymmetry": 0.33, "isotope": "17O", "quadrupole_coupling_size_MHz": 0.797, "highest_NQR_line_MHz": 0.234}}}, "structure": {"cell": {"a": 3.804, "b": 10.061, "c": 10.006}, "sites": [["Mg", "8f", 0, 0.1426, 0.0576], ["W", "4c", 0, 0.8223, 0.25], ["O", "4c", 0, 0.2838, 0.25], ["O", "8f", 0, 0.0446, 0.6243], ["O", "8f", 0, 0.2995, 0.5947]], "relaxed_in": "r²SCAN", "starting_structure": "a calculated one from the Alexandria database"}, "ground_state": {"method": "r²SCAN", "program": "dft", "energy_above_hull_meV_per_atom": 74, "magnetic_order": "none"}, "notes_on_the_results": {"notes": ["Where the asymmetry is near 1, Vzz's sign and axis say little."]}, "run_times": {"this_property": ["r²SCAN single point with electric field gradients (16 atoms, 192 k-points): 14 s on 4 vCPUs (AMD EPYC)."]}}